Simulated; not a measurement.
{"material": "amorphous As₃₆Ge₅Se₅₉", "nominal_atomic_percent": {"As": 36.0, "Ge": 5.0, "Se": 59.0}, "how_its_cells_were_made": "A learned potential (a NEP) cooled 6 melts of about 100 atoms (starting temperature 1200 K) at 0.7 K/ps, under 0.3 GPa, and another, PET-MAD, annealed them. VASP, in r²SCAN+rVV10 without spin, then relaxed each glass's atoms and volume at 0 K. The melts were cooled under a load, which was chosen to bring six trial glasses near their measured densities. So fast a quench leaves more disorder than a real glass has, and the composition may really crystallise or unmix.", "cell": "Number 5 of 6. One cell's values scatter about the glass's.", "atoms_in_the_cell": {"As": 36, "Ge": 5, "Se": 59}, "structure": {"method": "A learned potential's quench, last relaxed in r²SCAN+rVV10 by our DFT code.", "cubic_cell_side_angstrom": 14.335, "positions_angstrom": {"As": [[7.81, 11.92, 5.66], [9.0, 12.42, 11.48], [10.07, 9.56, 0.51], [9.89, 0.74, 14.15], [7.93, 4.52, 3.55], [8.14, 10.38, 8.7], [5.95, 10.5, 11.34], [13.66, 10.61, 11.9], [1.93, 6.97, 11.68], [6.26, 1.63, 8.77], [0.37, 13.65, 10.81], [3.0, 14.04, 0.76], [6.45, 7.58, 0.01], [0.72, 8.67, 4.03], [5.93, 13.66, 9.77], [12.65, 3.92, 5.43], [4.61, 5.16, 4.87], [5.18, 14.02, 6.04], [10.1, 7.32, 3.34], [13.56, 1.6, 13.23], [11.33, 13.02, 10.95], [12.37, 7.36, 13.85], [12.42, 1.48, 9.07], [8.24, 7.0, 11.08], [10.61, 4.11, 7.91], [1.53, 13.36, 8.6], [10.89, 3.4, 2.13], [0.24, 14.1, 2.81], [4.27, 1.8, 12.09], [2.94, 6.52, 8.51], [0.02, 10.87, 6.88], [8.0, 14.13, 2.84], [0.25, 4.68, 14.14], [1.79, 10.81, 3.21], [4.11, 9.41, 5.57], [9.05, 3.99, 9.85]], "Ge": [[1.42, 3.99, 6.33], [2.74, 11.26, 12.98], [10.77, 9.78, 6.39], [6.39, 1.79, 0.19], [3.69, 7.36, 2.15]], "Se": [[12.02, 12.02, 13.05], [7.61, 14.3, 6.08], [10.59, 1.74, 7.43], [11.16, 1.08, 11.18], [0.64, 13.53, 0.48], [2.82, 3.62, 4.46], [2.24, 7.92, 5.72], [0.8, 10.11, 13.73], [12.58, 3.85, 9.32], [3.69, 9.78, 11.4], [13.99, 11.87, 3.62], [8.54, 2.76, 14.26], [4.03, 7.77, 14.2], [8.92, 9.27, 2.6], [4.05, 6.39, 10.64], [0.51, 1.71, 11.06], [4.44, 1.64, 7.19], [9.01, 8.56, 7.41], [9.95, 7.29, 13.97], [12.67, 8.44, 11.66], [7.49, 5.74, 9.13], [14.04, 13.26, 7.02], [8.44, 6.48, 4.87], [6.82, 5.87, 12.71], [12.96, 4.25, 3.05], [2.61, 14.25, 3.16], [1.34, 7.19, 2.23], [1.69, 4.64, 12.2], [6.94, 12.04, 3.39], [9.65, 2.93, 4.16], [4.04, 11.79, 0.52], [5.6, 3.09, 10.53], [4.68, 9.25, 3.19], [4.98, 5.39, 2.49], [5.95, 1.05, 2.39], [7.07, 9.67, 13.34], [12.41, 9.13, 1.13], [10.25, 5.62, 11.14], [8.51, 13.29, 0.64], [14.28, 2.17, 6.04], [2.52, 13.38, 11.91], [11.72, 8.23, 4.87], [5.94, 0.18, 12.86], [2.9, 11.44, 5.29], [12.42, 10.01, 8.08], [4.63, 3.27, 14.0], [1.49, 10.94, 8.83], [9.61, 10.23, 10.58], [2.56, 4.11, 8.39], [6.48, 3.63, 5.24], [5.05, 12.45, 7.9], [12.54, 3.82, 13.17], [10.23, 11.97, 5.54], [6.27, 9.0, 9.47], [0.9, 7.3, 9.49], [14.16, 5.73, 6.04], [8.34, 13.62, 9.53], [11.45, 1.09, 1.65], [0.92, 2.44, 0.41]]}}, "density": {"method": "The volume that VASP's r²SCAN+rVV10 gave after the learned potential's quench.", "known_error": "It was about 4% under the measured density in 32 chalcogenide glasses and films.", "g_per_cm3": 4.35}, "thermal_conductivity": {"method": "Calculated by the harmonic theory of Allen and Feldman, in r²SCAN+rVV10 without spin, by our plane-wave PAW DFT code. That relaxed the cell's atoms again at its volume, to 0.003 eV/Å, and found its force constants by perturbation theory, at 300 eV and Γ. They were interpolated to 4×4×4 wavevectors, with the long-ranged forces of the Born charges. A mode's diffusivity sums its couplings to the others by the heat flux, and we gave that sum's delta function a Gaussian's standard deviation of 0.39 meV, which is four spacings of the lower half of the modes. The modes have Bose–Einstein statistics, and the structure is frozen at every temperature. Anharmonicity, the long free paths of sound waves, any electrons' heat and a film's interfaces are left out.", "known_error": "It usually reads low, and it failed its check on changes. For about 35 chalcogenide glasses and films at room temperature, it gave a median of about 0.75 of the measured value, and 0.6 to 1.15 for eight in ten. Most bulk selenides read about 0.7, as did Ge₂Sb₂Te₅, the best-measured film, while one laboratory's films and two Te-rich glasses mostly read high. It followed the changes among bulk Ge–Ga–Se glasses, but among like tellurides it did worse than assuming none. Other temperatures are unchecked, and many such glasses soften or crystallise below 600 K.", "at_300_k_w_per_m_k": 0.145, "along_x_y_and_z_at_300_k_w_per_m_k": [0.156, 0.131, 0.149], "by_temperature_w_per_m_k": {"100 K": 0.13, "150 K": 0.138, "200 K": 0.142, "250 K": 0.144, "300 K": 0.145, "400 K": 0.146, "500 K": 0.147, "600 K": 0.147}}, "dielectric_response": {"method": "Perturbation theory in r²SCAN+rVV10 by our DFT code, on one shifted k-point, with the ions' part from the harmonic modes at Γ. One soft mode can dominate that part in a cell.", "known_error": "These weren't checked against measurements, and defect levels in a quenched cell's gap can inflate them. In 99 chalcogenide cells the electronic constant was a median 6% above that of a method in VASP, and the static one 9%.", "electronic_dielectric_constant": 7.49, "static_dielectric_constant": 9.8, "mean_born_charges_e": {"As": 1.56, "Ge": 2.61, "Se": -1.17}}, "run_times": ["r²SCAN+rVV10 relaxation, perturbation theory with a field and Allen–Feldman sums in our DFT code (100 atoms): 1,237 s on 16 vCPUs (AMD EPYC)."]}